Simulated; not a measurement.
{"formula": "Ca3MgSi2O8", "space_group": "P2_1/c", "property": "large polarons", "method": {"name": "r²SCAN, by Fröhlich's model and Feynman's solution of it, from the band masses, the Born charges and the vibrations at Γ", "program": "dft", "known_error": "In our tests on six simple semiconductors and halides, the electrons' coupling lay within 20% of the value that follows from measurements in five (listed by Devreese, arXiv:cond-mat/0004497) and was half of it in CuCl (whose measured phonon we took from memory), and holes, edges of d or f bands and compounds of Pb, Bi or Po weren't tested."}, "notes": ["Masses are in electron masses, at the polar phonons' energy from each band edge, and α is the Fröhlich coupling. The model leaves out short-range forces, which can trap a carrier whatever its α.", "Here k is in the reciprocal vectors of the cell that is given.", "The remaining notes are on the crystal's structure and ground state.", "The gap in r²SCAN is typically 20 to 30% too narrow, by our tests."], "caution": "Some of these results are doubtful; see the notes after them.", "values": {"electron_frohlich_coupling": 2.96, "electron_polaron_binding_meV": 178, "electron_polaron_mass_m_e": 0.9, "hole_frohlich_coupling": null, "hole_polaron_binding_meV": null, "hole_polaron_mass_m_e": null, "mean_longitudinal_polar_phonon_meV": 58}, "structure": {"cell": {"a": 9.345, "b": 5.294, "c": 13.258, "beta": 92.33}, "sites": [["Ca", "4e", 0.0738, 0.2286, 0.4204], ["Ca", "4e", 0.2195, 0.6766, 0.2577], ["Ca", "4e", 0.424, 0.2391, 0.0979], ["Mg", "4e", 0.2539, 0.7416, 0.5048], ["Si", "4e", 0.0938, 0.2263, 0.1418], ["Si", "4e", 0.3973, 0.2281, 0.3679], ["O", "4e", 0.0588, 0.7025, 0.4235], ["O", "4e", 0.067, 0.1902, 0.7559], ["O", "4e", 0.1747, 0.0415, 0.5842], ["O", "4e", 0.1866, 0.5286, 0.6278], ["O", "4e", 0.3022, 0.086, 0.938], ["O", "4e", 0.3232, 0.5519, 0.8747], ["O", "4e", 0.402, 0.1373, 0.7592], ["O", "4e", 0.447, 0.7121, 0.0725]], "relaxed_in": "r²SCAN", "starting_structure": "a measured one from the Crystallography Open Database"}, "ground_state": {"method": "r²SCAN", "program": "dft", "energy_above_hull_meV_per_atom": 17, "magnetic_order": "none"}, "notes_on_the_results": {"notes": ["ε∞ is 3.04 and ε₀ is 15.9, and 1/ε∞ − 1/ε₀, as a mean over directions, is 0.265. The longitudinal polar modes that screen most lie between 26 and 129 meV. One mean stands for them only roughly.", "Electrons, at Γ: the conductivity mass is 0.48, and α uses ⟨√m⟩² = 0.49. Summed over the polar modes, α is 2.96, and with a mean phonon of 58 meV the length √(ħ/2mω) is 11.7 Å. The polaron is bound by 178 meV, and its mass is 0.90.", "Holes, at the zone-boundary point k = (0.5, 0.5, −0.5): the conductivity mass is 5.6, and α uses ⟨√m⟩² = 8.1, over 2 bands. Summed over the polar modes, α is 11.93, and with a mean phonon of 58 meV the length √(ħ/2mω) is 2.8 Å. The polaron is bound by 1040 meV, and its mass is 7200. With the band's anisotropy, the coupling is taken to add to the polaron's mass as α = 16.72 would in a round band. The bands' mixing, which is left out, would make the polaron heavier. By direction and band, the masses run from about 1.8 to 59 or more, so one mass stands for them only roughly. The polaron's binding and mass are unsure, since so strongly coupled a carrier may well trap itself and hop, which a large polaron's model doesn't describe. None of these numbers for the holes counts as a value, since in r²SCAN another valley at a point near k = (0.2, 0, −0.31), or a flat stretch of the band, lies within 0.05 eV of their edge, and the model leaves that out."]}, "run_times": {"this_property": ["r²SCAN DFPT Γ-point phonons, permittivity and Born charges with their ground state (56 atoms, 16 k-points, further k-points of its own for the field's response): 4.2 min on 16 vCPUs (Intel Xeon).", "r²SCAN single point with band energies, 4 runs (56 atoms, 16 k-points): from 20 s (bands at 11 k-points) to 61 s (bands at 105 k-points) on 16 vCPUs, summing to 2.6 min.", "Together these used 1.8 vCPU-hours."]}}